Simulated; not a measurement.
{"formula": "Sr2CoTaO6", "space_group": "Fm-3m", "property": "orbital make-up of the electronic states", "method": {"name": "r²SCAN+U (U = 2.3 eV on Co), with Löwdin's projections of the states", "program": "our DFT code", "known_error": "In our tests on eleven compounds of Cr to Ni, VASP's U, which acts on other orbitals than our DFT code's, gave the d states 1 to 9 points more of the valence edge, in one made the lowest empty state another band's, and moved the d states' centre up by up to 0.4 eV and the anion's p down by up to 0.6 in the five where those were compared, while another choice of orbitals often changes a share by 10 to 60% of itself."}, "notes": ["Our DFT code projects the states on free atoms' orbitals, made orthogonal by Löwdin's method, and our own script averages over energy, so counts and shares are approximate.", "A shell's centre is the mean energy of the middle 80% of its filled states, over all its element's atoms, and its marks are the means around their 10% and 90% points. Its count includes its share of the bonds, so a formally empty shell has one too.", "What a shell has below the lowest energy that is counted, as in the 2s bands of N, O and F, is left out, so its count can be short.", "Energies are from the valence-band top, and states are counted down to −12 eV. A shell may have gaps between its marks, so its centre is a mean and needn't be a level. Weight in a distant band can pull a mark far out, and the centre too.", "The U lowers the filled states of the shell that it acts on and raises the empty ones, so these figures depend on its size.", "The shares of the highest filled and the lowest empty state are means over any states that are degenerate with them. Those within 0.3 eV can differ, since a flatter band nearby can outweigh that state.", "The rest of the states lies in shells that aren't named, such as most elements' outer s, or in no orbital, as between the atoms. Most metals' empty p shells aren't projected on, so their neighbours' counts and shares take in part of that weight.", "The empty d shell of Sr is projected on for the shares, and not for the counts.", "The d shell of Sr is wide enough to take in part of the neighbours' states, so its weight in the filled states can be too high.", "These states are calculated without spin–orbit coupling, which would split Ta 5d.", "The remaining notes are on the crystal's structure and ground state.", "In a compound of low-spin Fe, Co or Ni without moments, the gap in r²SCAN+U can be too wide as well as too narrow."], "structure": {"cell": {"a": 7.773}, "sites": [["Sr", "8c", 0.25, 0.25, 0.25], ["Co", "4a", 0, 0, 0], ["Ta", "4b", 0.5, 0.5, 0.5], ["O", "24e", 0.2464, 0, 0]], "relaxed_in": "r²SCAN+U (U = 2.3 eV on Co)", "starting_structure": "a calculated one from the Open Quantum Materials Database"}, "values": {"filled_shells": {"Co 3d": {"electrons_per_atom": 7.1, "centre_eV": -2.23, "lower_mark_eV": -4.5, "upper_mark_eV": -0.2}, "Ta 5d": {"electrons_per_atom": 2.5, "centre_eV": -3.86, "lower_mark_eV": -5.1, "upper_mark_eV": -2.1}, "O 2p": {"electrons_per_atom": 5.1, "centre_eV": -2.43, "lower_mark_eV": -4.8, "upper_mark_eV": -0.4}}, "shares_within_0.3_eV_of_the_valence_band_top_percent": {"O 2p": 66, "Co 3d": 31, "Sr 4d": 2, "the rest": 1}, "shares_within_0.3_eV_of_the_conduction_band_bottom_percent": {"Co 3d": 71, "O 2p": 13, "Ta 5d": 7, "the rest": 8}, "shares_of_the_highest_filled_state_percent": {"O 2p": 51, "Co 3d": 46, "Sr 4d": 3, "the rest": 1}, "shares_of_the_lowest_empty_state_percent": {"Co 3d": 73, "Ta 5d": 10, "O 2p": 8, "Sr 4d": 1, "the rest": 8}}, "ground_state": {"method": "r²SCAN+U", "program": "our DFT code", "energy_above_hull_meV_per_atom": 0, "magnetic_order": "none"}, "run_times": {"this_property": ["Our DFT code, r²SCAN+U single point with density of states, 2 runs (10 atoms, 6×6×6 k-mesh, 13×13×13 k-mesh for the density of states): 7 to 8 s each on 16 vCPUs.", "Of these, the runs added for the analysis of the shells used 1.9 vCPU-minutes.", "Of these, the runs added for the analysis of the band edges used 2.1 vCPU-minutes."]}}